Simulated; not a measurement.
{"material": "amorphous Lu₀.₇Hf₀.₃O₁.₆₅ on GaN", "family": "amorphous insulators on GaN and silicon carbide", "design": {"channel": "GaN", "host": "Lu", "guest": "Hf", "share": 0.3, "nitrogen": 0}, "what": "one periodic stack of amorphous Lu₀.₇Hf₀.₃O₁.₆₅ and GaN(0001), with two interfaces", "formula": "Ga120Hf12Lu28H18N120O75", "method": "Quenched from the melt with the learned potential PET-MAD, and partly relaxed in r²SCAN with the channel's inner planes held. The barriers use this stack's line-up, HSE06 edges for the channel, and dielectric-dependent PBE0 edges for the vibrating glass. The channel is two mirrored halves, whose backs are capped with hydrogen and face each other across a gap.", "check_against_measurements": {"summary": "Barriers for holes were compared with 18 photoemission values from three groups, mostly of simple oxides on GaN. A change of insulator within one group's values was 0.63 eV off, against 1.03 eV for predicting no change, but among the metal oxides alone it was hardly better than predicting no change. Barriers for electrons failed the same check (1.6 eV off, no better than no change), and oxynitrides, the interface's own dipole and the other properties are unchecked.", "properties": {"barrier for holes": {"bar": "missed, with an error in a change of 0.63 eV, where 0.5 was allowed and predicting no change gives 1.03", "least_change_taken_as_resolved": "0.65 eV"}}, "failed": {"barrier for electrons": "an error in a change of 1.63 eV, against a bar of 0.50 and 1.60 for predicting no change"}}, "known_limit": "Against 12 measured cases on GaN and SiC, ten of this method's conduction edges were within about 0.8 eV, as often high as low. MgO's was about 3 eV too low, and that of an oxide of Al and Ti 1.5 eV too high. So a change in the barrier for electrons between insulators was no better than predicting none.", "caveats": ["By our own rule, a cell is partly crystallised if its cations' strongest Bragg peak is over half a perfect crystal's. Glassy ones have 0.15 to 0.4 of it, and some lie between.", "The hybrid's gaps of these glasses can miss those of real films by about 2 eV either way. Silica's is 9.9 eV against a measured 8.9 (Afanas'ev and Stesmans, 2000), and MgO's barriers on GaN are 2.3 eV for holes and 0.1 for electrons, against a measured 1.2 and 2.8 (Supardan and colleagues, 2019)."], "quench_ps": 13.8, "partly_crystallised": false, "strongest_bragg_peak_of_the_cations": 0.351, "barriers_ev": {"electrons": 2.148, "holes": 0.488}, "r2scan_gap_at_one_k_point_ev": 2.163, "largest_force_left_ev_angstrom": 0.114, "structure_from_learned_potential": {"lattice_angstrom": [[9.567, 5.524, 0.0], [-9.567, 5.524, 0.0], [0.0, 0.0, 45.42]], "sites_fractional": [["Ga", 0.9982, 0.5004, 0.6186], ["Ga", 0.1697, 0.8372, 0.609], ["Ga", 0.0043, 0.0045, 0.616], ["Ga", 0.1659, 0.336, 0.6154], ["Ga", 0.3394, 0.6649, 0.6192], ["Ga", 0.3335, 0.1784, 0.6194], ["Ga", 0.5068, 0.5051, 0.617], ["Ga", 0.6663, 0.8389, 0.6207], ["Ga", 0.4962, 0.9989, 0.6198], ["Ga", 0.6625, 0.3342, 0.6175], ["Ga", 0.8355, 0.6715, 0.6193], ["Ga", 0.8339, 0.1669, 0.6157], ["N", 0.1687, 0.6671, 0.6051], ["N", 0.3347, 0.0081, 0.6042], ["N", 0.1685, 0.1704, 0.6022], ["N", 0.3367, 0.5008, 0.603], ["N", 0.4983, 0.835, 0.6044], ["N", 0.5014, 0.3366, 0.6028], ["N", 0.6721, 0.6761, 0.6044], ["N", 0.8337, 0.9999, 0.6035], ["N", 0.6635, 0.1656, 0.6044], ["N", 0.833, 0.5029, 0.6046], ["N", 0.0009, 0.8346, 0.6029], ["N", 0.9989, 0.3375, 0.6026], ["Ga", 0.1672, 0.6641, 0.5602], ["Ga", 0.3365, 0.004, 0.5601], ["Ga", 0.1676, 0.1673, 0.56], ["Ga", 0.3343, 0.5001, 0.5604], ["Ga", 0.5003, 0.8336, 0.5613], ["Ga", 0.5002, 0.3339, 0.5604], ["Ga", 0.6673, 0.6685, 0.5612], ["Ga", 0.8324, 0.999, 0.5606], ["Ga", 0.666, 0.1665, 0.5609], ["Ga", 0.833, 0.5004, 0.5612], ["Ga", 0.9977, 0.8329, 0.5595], ["Ga", 0.9999, 0.3338, 0.56], ["N", 0.0, 0.5, 0.5465], ["N", 0.1667, 0.8333, 0.5465], ["N", 0.0, 0.0, 0.5465], ["N", 0.1667, 0.3333, 0.5465], ["N", 0.3333, 0.6667, 0.5465], ["N", 0.3333, 0.1667, 0.5465], ["N", 0.5, 0.5, 0.5465], ["N", 0.6667, 0.8333, 0.5465], ["N", 0.5, 0.0, 0.5465], ["N", 0.6667, 0.3333, 0.5465], ["N", 0.8333, 0.6667, 0.5465], ["N", 0.8333, 0.1667, 0.5465], ["Ga", 0.0, 0.5, 0.5034], ["Ga", 0.1667, 0.8333, 0.5034], ["Ga", 0.0, 0.0, 0.5034], ["Ga", 0.1667, 0.3333, 0.5034], ["Ga", 0.3333, 0.6667, 0.5034], ["Ga", 0.3333, 0.1667, 0.5034], ["Ga", 0.5, 0.5, 0.5034], ["Ga", 0.6667, 0.8333, 0.5034], ["Ga", 0.5, 0.0, 0.5034], ["Ga", 0.6667, 0.3333, 0.5034], ["Ga", 0.8333, 0.6667, 0.5034], ["Ga", 0.8333, 0.1667, 0.5034], ["N", 0.1667, 0.6667, 0.4893], ["N", 0.3333, 1.0, 0.4893], ["N", 0.1667, 0.1667, 0.4893], ["N", 0.3333, 0.5, 0.4893], ["N", 0.5, 0.8333, 0.4893], ["N", 0.5, 0.3333, 0.4893], ["N", 0.6667, 0.6667, 0.4893], ["N", 0.8333, 1.0, 0.4893], ["N", 0.6667, 0.1667, 0.4893], ["N", 0.8333, 0.5, 0.4893], ["N", 0.0, 0.8333, 0.4893], ["N", 1.0, 0.3333, 0.4893], ["Ga", 0.1667, 0.6667, 0.4462], ["Ga", 0.3333, 1.0, 0.4462], ["Ga", 0.1667, 0.1667, 0.4462], ["Ga", 0.3333, 0.5, 0.4462], ["Ga", 0.5, 0.8333, 0.4462], ["Ga", 0.5, 0.3333, 0.4462], ["Ga", 0.6667, 0.6667, 0.4462], ["Ga", 0.8333, 1.0, 0.4462], ["Ga", 0.6667, 0.1667, 0.4462], ["Ga", 0.8333, 0.5, 0.4462], ["Ga", 0.0, 0.8333, 0.4462], ["Ga", 1.0, 0.3333, 0.4462], ["N", 0.0, 0.5, 0.4321], ["N", 0.1667, 0.8333, 0.4321], ["N", 0.0, 0.0, 0.4321], ["N", 0.1667, 0.3333, 0.4321], ["N", 0.3333, 0.6667, 0.4321], ["N", 0.3333, 0.1667, 0.4321], ["N", 0.5, 0.5, 0.4321], ["N", 0.6667, 0.8333, 0.4321], ["N", 0.5, 0.0, 0.4321], ["N", 0.6667, 0.3333, 0.4321], ["N", 0.8333, 0.6667, 0.4321], ["N", 0.8333, 0.1667, 0.4321], ["Ga", 0.0, 0.5, 0.389], ["Ga", 0.1667, 0.8333, 0.389], ["Ga", 0.0, 0.0, 0.389], ["Ga", 0.1667, 0.3333, 0.389], ["Ga", 0.3333, 0.6667, 0.389], ["Ga", 0.3333, 0.1667, 0.389], ["Ga", 0.5, 0.5, 0.389], ["Ga", 0.6667, 0.8333, 0.389], ["Ga", 0.5, 0.0, 0.389], ["Ga", 0.6667, 0.3333, 0.389], ["Ga", 0.8333, 0.6667, 0.389], ["Ga", 0.8333, 0.1667, 0.389], ["N", 0.1667, 0.6667, 0.3749], ["N", 0.3333, 1.0, 0.3749], ["N", 0.1667, 0.1667, 0.3749], ["N", 0.3333, 0.5, 0.3749], ["N", 0.5, 0.8333, 0.3749], ["N", 0.5, 0.3333, 0.3749], ["N", 0.6667, 0.6667, 0.3749], ["N", 0.8333, 1.0, 0.3749], ["N", 0.6667, 0.1667, 0.3749], ["N", 0.8333, 0.5, 0.3749], ["N", 0.0, 0.8333, 0.3749], ["N", 1.0, 0.3333, 0.3749], ["H", 0.3333, 1.0, 0.3525], ["H", 0.1667, 0.1667, 0.3525], ["H", 0.3333, 0.5, 0.3525], ["H", 0.5, 0.8333, 0.3525], ["H", 0.6667, 0.6667, 0.3525], ["H", 0.6667, 0.1667, 0.3525], ["H", 0.8333, 0.5, 0.3525], ["H", 0.0, 0.8333, 0.3525], ["H", 1.0, 0.3333, 0.3525], ["Ga", 0.9961, 0.4998, 0.9982], ["Ga", 0.1627, 0.8353, 0.0], ["Ga", 0.0025, 0.0028, 0.9981], ["Ga", 0.1589, 0.3329, 0.9969], ["Ga", 0.332, 0.6683, 0.0079], ["Ga", 0.3333, 0.1759, 0.9991], ["Ga", 0.5008, 0.5068, 0.0008], ["Ga", 0.666, 0.8357, 0.0036], ["Ga", 0.4939, 0.0012, 0.999], ["Ga", 0.6655, 0.3351, 0.0073], ["Ga", 0.8275, 0.6727, 0.0009], ["Ga", 0.8304, 0.1613, 0.9959], ["N", 0.1626, 0.6661, 0.0139], ["N", 0.3306, 0.005, 0.0134], ["N", 0.1664, 0.1736, 0.0137], ["N", 0.327, 0.4976, 0.0138], ["N", 0.4963, 0.8374, 0.0157], ["N", 0.5006, 0.339, 0.0148], ["N", 0.6629, 0.6683, 0.0166], ["N", 0.8361, 0.0034, 0.014], ["N", 0.6663, 0.1666, 0.0129], ["N", 0.8329, 0.5043, 0.0138], ["N", 0.9972, 0.8352, 0.0146], ["N", 0.9927, 0.3317, 0.012], ["Ga", 0.1644, 0.6668, 0.0578], ["Ga", 0.3329, 0.0009, 0.0566], ["Ga", 0.1661, 0.1673, 0.0565], ["Ga", 0.3318, 0.4972, 0.0577], ["Ga", 0.5009, 0.8352, 0.0586], ["Ga", 0.4982, 0.3334, 0.0581], ["Ga", 0.6665, 0.6666, 0.0584], ["Ga", 0.8356, 0.0017, 0.0568], ["Ga", 0.6676, 0.1648, 0.0572], ["Ga", 0.8352, 0.5024, 0.0577], ["Ga", 0.9997, 0.8346, 0.0571], ["Ga", 0.999, 0.3323, 0.0558], ["N", 0.0, 0.5, 0.0713], ["N", 0.1667, 0.8333, 0.0713], ["N", 0.0, 0.0, 0.0713], ["N", 0.1667, 0.3333, 0.0713], ["N", 0.3333, 0.6667, 0.0713], ["N", 0.3333, 0.1667, 0.0713], ["N", 0.5, 0.5, 0.0713], ["N", 0.6667, 0.8333, 0.0713], ["N", 0.5, 0.0, 0.0713], ["N", 0.6667, 0.3333, 0.0713], ["N", 0.8333, 0.6667, 0.0713], ["N", 0.8333, 0.1667, 0.0713], ["Ga", 0.0, 0.5, 0.1144], ["Ga", 0.1667, 0.8333, 0.1144], ["Ga", 0.0, 0.0, 0.1144], ["Ga", 0.1667, 0.3333, 0.1144], ["Ga", 0.3333, 0.6667, 0.1144], ["Ga", 0.3333, 0.1667, 0.1144], ["Ga", 0.5, 0.5, 0.1144], ["Ga", 0.6667, 0.8333, 0.1144], ["Ga", 0.5, 0.0, 0.1144], ["Ga", 0.6667, 0.3333, 0.1144], ["Ga", 0.8333, 0.6667, 0.1144], ["Ga", 0.8333, 0.1667, 0.1144], ["N", 0.1667, 0.6667, 0.1285], ["N", 0.3333, 1.0, 0.1285], ["N", 0.1667, 0.1667, 0.1285], ["N", 0.3333, 0.5, 0.1285], ["N", 0.5, 0.8333, 0.1285], ["N", 0.5, 0.3333, 0.1285], ["N", 0.6667, 0.6667, 0.1285], ["N", 0.8333, 1.0, 0.1285], ["N", 0.6667, 0.1667, 0.1285], ["N", 0.8333, 0.5, 0.1285], ["N", 0.0, 0.8333, 0.1285], ["N", 1.0, 0.3333, 0.1285], ["Ga", 0.1667, 0.6667, 0.1715], ["Ga", 0.3333, 1.0, 0.1715], ["Ga", 0.1667, 0.1667, 0.1715], ["Ga", 0.3333, 0.5, 0.1715], ["Ga", 0.5, 0.8333, 0.1715], ["Ga", 0.5, 0.3333, 0.1715], ["Ga", 0.6667, 0.6667, 0.1715], ["Ga", 0.8333, 1.0, 0.1715], ["Ga", 0.6667, 0.1667, 0.1715], ["Ga", 0.8333, 0.5, 0.1715], ["Ga", 0.0, 0.8333, 0.1715], ["Ga", 1.0, 0.3333, 0.1715], ["N", 0.0, 0.5, 0.1856], ["N", 0.1667, 0.8333, 0.1856], ["N", 0.0, 0.0, 0.1856], ["N", 0.1667, 0.3333, 0.1856], ["N", 0.3333, 0.6667, 0.1856], ["N", 0.3333, 0.1667, 0.1856], ["N", 0.5, 0.5, 0.1856], ["N", 0.6667, 0.8333, 0.1856], ["N", 0.5, 0.0, 0.1856], ["N", 0.6667, 0.3333, 0.1856], ["N", 0.8333, 0.6667, 0.1856], ["N", 0.8333, 0.1667, 0.1856], ["Ga", 0.0, 0.5, 0.2287], ["Ga", 0.1667, 0.8333, 0.2287], ["Ga", 0.0, 0.0, 0.2287], ["Ga", 0.1667, 0.3333, 0.2287], ["Ga", 0.3333, 0.6667, 0.2287], ["Ga", 0.3333, 0.1667, 0.2287], ["Ga", 0.5, 0.5, 0.2287], ["Ga", 0.6667, 0.8333, 0.2287], ["Ga", 0.5, 0.0, 0.2287], ["Ga", 0.6667, 0.3333, 0.2287], ["Ga", 0.8333, 0.6667, 0.2287], ["Ga", 0.8333, 0.1667, 0.2287], ["N", 0.1667, 0.6667, 0.2428], ["N", 0.3333, 1.0, 0.2428], ["N", 0.1667, 0.1667, 0.2428], ["N", 0.3333, 0.5, 0.2428], ["N", 0.5, 0.8333, 0.2428], ["N", 0.5, 0.3333, 0.2428], ["N", 0.6667, 0.6667, 0.2428], ["N", 0.8333, 1.0, 0.2428], ["N", 0.6667, 0.1667, 0.2428], ["N", 0.8333, 0.5, 0.2428], ["N", 0.0, 0.8333, 0.2428], ["N", 1.0, 0.3333, 0.2428], ["H", 0.3333, 1.0, 0.2653], ["H", 0.1667, 0.1667, 0.2653], ["H", 0.3333, 0.5, 0.2653], ["H", 0.5, 0.8333, 0.2653], ["H", 0.6667, 0.6667, 0.2653], ["H", 0.6667, 0.1667, 0.2653], ["H", 0.8333, 0.5, 0.2653], ["H", 0.0, 0.8333, 0.2653], ["H", 1.0, 0.3333, 0.2653], ["O", 0.0249, 0.8564, 0.8497], ["Lu", 0.4396, 0.1404, 0.688], ["Lu", 0.2472, 0.8412, 0.7468], ["O", 0.9501, 0.0392, 0.8749], ["O", 0.5338, 0.291, 0.8847], ["Lu", 0.0247, 0.3567, 0.8518], ["O", 0.9338, 0.9948, 0.7073], ["O", 0.2934, 0.3386, 0.7626], ["O", 0.9639, 0.4452, 0.7586], ["O", 0.1481, 0.8258, 0.9604], ["Lu", 0.0004, 0.8555, 0.6904], ["O", 0.0478, 0.7193, 0.7743], ["Lu", 0.6664, 0.6982, 0.8157], ["O", 0.5117, 0.5366, 0.7173], ["O", 0.5007, 0.996, 0.9593], ["O", 0.6475, 0.13, 0.7039], ["O", 0.532, 0.7793, 0.9151], ["O", 0.3746, 0.8102, 0.7119], ["Lu", 0.6139, 0.4989, 0.8727], ["O", 0.639, 0.2295, 0.7774], ["O", 0.1202, 0.0714, 0.8134], ["O", 0.7439, 0.5735, 0.8357], ["O", 0.6249, 0.8576, 0.7283], ["O", 0.8589, 0.1467, 0.8303], ["O", 0.872, 0.8537, 0.7916], ["Lu", 0.8255, 0.9123, 0.7459], ["O", 0.9244, 0.4441, 0.8242], ["Lu", 0.6859, 0.5579, 0.6883], ["O", 0.3864, 0.8129, 0.8618], ["Lu", 0.34, 0.4366, 0.6818], ["Hf", 0.082, 0.458, 0.9235], ["Lu", 0.7727, 0.2501, 0.7434], ["Hf", 0.2312, 0.1439, 0.7399], ["O", 0.8162, 0.1013, 0.7689], ["O", 0.3493, 0.2124, 0.6588], ["O", 0.8173, 0.126, 0.9553], ["O", 0.6604, 0.3291, 0.6588], ["O", 0.0586, 0.8625, 0.9061], ["Hf", 0.4954, 0.1056, 0.8751], ["O", 0.5284, 0.5154, 0.657], ["O", 0.2535, 0.4902, 0.9042], ["O", 0.8567, 0.6917, 0.6597], ["Lu", 0.7143, 0.3998, 0.8108], ["O", 0.7064, 0.7789, 0.8616], ["Hf", 0.0069, 0.1603, 0.6803], ["Lu", 0.4089, 0.1181, 0.8037], ["O", 0.7821, 0.6407, 0.9045], ["O", 0.4999, 0.5284, 0.9613], ["O", 0.9681, 0.2984, 0.8982], ["O", 0.3375, 0.9822, 0.9017], ["Lu", 0.1924, 0.812, 0.8717], ["O", 0.4745, 0.5499, 0.8443], ["O", 0.0239, 0.0126, 0.6559], ["Lu", 0.1083, 0.3485, 0.7432], ["Lu", 0.9779, 0.1132, 0.925], ["Lu", 0.3219, 0.4255, 0.8107], ["O", 0.1504, 0.3505, 0.9556], ["O", 0.8012, 0.9, 0.9168], ["Lu", 0.1652, 0.1105, 0.8617], ["O", 0.4394, 0.9482, 0.7865], ["O", 0.0895, 0.3485, 0.7917], ["O", 0.2261, 0.9992, 0.7105], ["Hf", 0.5669, 0.9239, 0.6908], ["O", 0.1803, 0.2474, 0.7081], ["O", 0.0806, 0.718, 0.7128], ["O", 0.3522, 0.2114, 0.9597], ["O", 0.2197, 0.5502, 0.8279], ["O", 0.8266, 0.7262, 0.7206], ["O", 0.1663, 0.7595, 0.8217], ["O", 0.9401, 0.2768, 0.7093], ["O", 0.5942, 0.1618, 0.8339], ["Lu", 0.9724, 0.6803, 0.9346], ["O", 0.6453, 0.8282, 0.9644], ["Hf", 0.886, 0.829, 0.8827], ["O", 0.463, 0.9865, 0.6602], ["O", 0.8043, 0.6742, 0.9612], ["Hf", 0.821, 0.3244, 0.6789], ["Hf", 0.9969, 0.1449, 0.7995], ["O", 0.1519, 0.3256, 0.6556], ["Lu", 0.3389, 0.3707, 0.9314], ["O", 0.5007, 0.6088, 0.7817], ["Hf", 0.6301, 0.9674, 0.9352], ["Lu", 0.7342, 0.9842, 0.8625], ["Lu", 0.8962, 0.5969, 0.7424], ["Hf", 0.65, 0.6878, 0.9346], ["O", 0.2263, 0.0005, 0.7725], ["O", 0.774, 0.424, 0.712], ["O", 0.7306, 0.5252, 0.7737], ["Lu", 0.4354, 0.6677, 0.7412], ["O", 0.643, 0.0609, 0.8942], ["O", 0.3318, 0.6326, 0.6588], ["O", 0.9903, 0.51, 0.9577], ["O", 0.8491, 0.1768, 0.6566], ["O", 0.9904, 0.4918, 0.6603], ["Lu", 0.3792, 0.7737, 0.8156], ["Hf", 0.0588, 0.8669, 0.8051], ["Lu", 0.418, 0.6473, 0.88], ["O", 0.6112, 0.8733, 0.8208], ["O", 0.1962, 0.1763, 0.9079], ["Lu", 0.5206, 0.4289, 0.7579], ["O", 0.6517, 0.8661, 0.6601], ["O", 0.2693, 0.6663, 0.7704], ["Lu", 0.6594, 0.0659, 0.8004], ["O", 0.4407, 0.2425, 0.7301], ["O", 0.1642, 0.2837, 0.8423], ["O", 0.0408, 0.0244, 0.9589], ["O", 0.0815, 0.6161, 0.9007], ["O", 0.2462, 0.519, 0.7154], ["Hf", 0.0827, 0.5603, 0.7962], ["O", 0.0431, 0.1107, 0.758], ["Lu", 0.1851, 0.6306, 0.6881], ["O", 0.5082, 0.5366, 0.9061], ["O", 0.4747, 0.336, 0.8045], ["O", 0.319, 0.0466, 0.8467], ["Lu", 0.2252, 0.0196, 0.9355]]}, "structure_after_r2scan": {"lattice_angstrom": [[9.567, 5.524, 0.0], [-9.567, 5.524, 0.0], [0.0, 0.0, 45.42]], "sites_fractional": [["Ga", 0.9976, 0.4964, 0.6187], ["Ga", 0.17, 0.835, 0.61], ["Ga", 0.0063, 0.0012, 0.6159], ["Ga", 0.1671, 0.3347, 0.6171], ["Ga", 0.3419, 0.6701, 0.6195], ["Ga", 0.3351, 0.1754, 0.6201], ["Ga", 0.5058, 0.5033, 0.6178], ["Ga", 0.6681, 0.8363, 0.6194], ["Ga", 0.4977, 0.9967, 0.6188], ["Ga", 0.6642, 0.3328, 0.6176], ["Ga", 0.8356, 0.6677, 0.6188], ["Ga", 0.8354, 0.1633, 0.615], ["N", 0.1676, 0.6645, 0.605], ["N", 0.3348, 0.0062, 0.6041], ["N", 0.171, 0.1702, 0.6028], ["N", 0.3363, 0.502, 0.6041], ["N", 0.5017, 0.8353, 0.6032], ["N", 0.5014, 0.3346, 0.6031], ["N", 0.6716, 0.6717, 0.6041], ["N", 0.8369, 0.9977, 0.6029], ["N", 0.6655, 0.1645, 0.6042], ["N", 0.834, 0.5001, 0.6041], ["N", 0.0012, 0.8314, 0.6026], ["N", 0.0012, 0.3351, 0.6027], ["Ga", 0.1669, 0.6639, 0.5605], ["Ga", 0.336, 0.0038, 0.5604], ["Ga", 0.1681, 0.1678, 0.5606], ["Ga", 0.3341, 0.5002, 0.5612], ["Ga", 0.5006, 0.8336, 0.5609], ["Ga", 0.5001, 0.3337, 0.5608], ["Ga", 0.6672, 0.6678, 0.5613], ["Ga", 0.8329, 0.9988, 0.5604], ["Ga", 0.6661, 0.1664, 0.561], ["Ga", 0.8332, 0.5, 0.5611], ["Ga", 0.998, 0.8327, 0.5596], ["Ga", 0.0006, 0.3338, 0.5603], ["N", 0.0, 0.5, 0.5465], ["N", 0.1667, 0.8333, 0.5465], ["N", 0.0, 0.0, 0.5465], ["N", 0.1667, 0.3333, 0.5465], ["N", 0.3333, 0.6667, 0.5465], ["N", 0.3333, 0.1667, 0.5465], ["N", 0.5, 0.5, 0.5465], ["N", 0.6667, 0.8333, 0.5465], ["N", 0.5, 0.0, 0.5465], ["N", 0.6667, 0.3333, 0.5465], ["N", 0.8333, 0.6667, 0.5465], ["N", 0.8333, 0.1667, 0.5465], ["Ga", 0.0, 0.5, 0.5034], ["Ga", 0.1667, 0.8333, 0.5034], ["Ga", 0.0, 0.0, 0.5034], ["Ga", 0.1667, 0.3333, 0.5034], ["Ga", 0.3333, 0.6667, 0.5034], ["Ga", 0.3333, 0.1667, 0.5034], ["Ga", 0.5, 0.5, 0.5034], ["Ga", 0.6667, 0.8333, 0.5034], ["Ga", 0.5, 0.0, 0.5034], ["Ga", 0.6667, 0.3333, 0.5034], ["Ga", 0.8333, 0.6667, 0.5034], ["Ga", 0.8333, 0.1667, 0.5034], ["N", 0.1667, 0.6667, 0.4893], ["N", 0.3333, 1.0, 0.4893], ["N", 0.1667, 0.1667, 0.4893], ["N", 0.3333, 0.5, 0.4893], ["N", 0.5, 0.8333, 0.4893], ["N", 0.5, 0.3333, 0.4893], ["N", 0.6667, 0.6667, 0.4893], ["N", 0.8333, 1.0, 0.4893], ["N", 0.6667, 0.1667, 0.4893], ["N", 0.8333, 0.5, 0.4893], ["N", 0.0, 0.8333, 0.4893], ["N", 1.0, 0.3333, 0.4893], ["Ga", 0.1667, 0.6667, 0.4462], ["Ga", 0.3333, 1.0, 0.4462], ["Ga", 0.1667, 0.1667, 0.4462], ["Ga", 0.3333, 0.5, 0.4462], ["Ga", 0.5, 0.8333, 0.4462], ["Ga", 0.5, 0.3333, 0.4462], ["Ga", 0.6667, 0.6667, 0.4462], ["Ga", 0.8333, 1.0, 0.4462], ["Ga", 0.6667, 0.1667, 0.4462], ["Ga", 0.8333, 0.5, 0.4462], ["Ga", 0.0, 0.8333, 0.4462], ["Ga", 1.0, 0.3333, 0.4462], ["N", 0.0, 0.5, 0.4321], ["N", 0.1667, 0.8333, 0.4321], ["N", 0.0, 0.0, 0.4321], ["N", 0.1667, 0.3333, 0.4321], ["N", 0.3333, 0.6667, 0.4321], ["N", 0.3333, 0.1667, 0.4321], ["N", 0.5, 0.5, 0.4321], ["N", 0.6667, 0.8333, 0.4321], ["N", 0.5, 0.0, 0.4321], ["N", 0.6667, 0.3333, 0.4321], ["N", 0.8333, 0.6667, 0.4321], ["N", 0.8333, 0.1667, 0.4321], ["Ga", 0.0, 0.5, 0.389], ["Ga", 0.1667, 0.8333, 0.389], ["Ga", 0.0, 0.0, 0.389], ["Ga", 0.1667, 0.3333, 0.389], ["Ga", 0.3333, 0.6667, 0.389], ["Ga", 0.3333, 0.1667, 0.389], ["Ga", 0.5, 0.5, 0.389], ["Ga", 0.6667, 0.8333, 0.389], ["Ga", 0.5, 0.0, 0.389], ["Ga", 0.6667, 0.3333, 0.389], ["Ga", 0.8333, 0.6667, 0.389], ["Ga", 0.8333, 0.1667, 0.389], ["N", 0.1667, 0.6667, 0.3749], ["N", 0.3333, 1.0, 0.3749], ["N", 0.1667, 0.1667, 0.3749], ["N", 0.3333, 0.5, 0.3749], ["N", 0.5, 0.8333, 0.3749], ["N", 0.5, 0.3333, 0.3749], ["N", 0.6667, 0.6667, 0.3749], ["N", 0.8333, 1.0, 0.3749], ["N", 0.6667, 0.1667, 0.3749], ["N", 0.8333, 0.5, 0.3749], ["N", 0.0, 0.8333, 0.3749], ["N", 1.0, 0.3333, 0.3749], ["H", 0.3333, 1.0, 0.3525], ["H", 0.1667, 0.1667, 0.3525], ["H", 0.3333, 0.5, 0.3525], ["H", 0.5, 0.8333, 0.3525], ["H", 0.6667, 0.6667, 0.3525], ["H", 0.6667, 0.1667, 0.3525], ["H", 0.8333, 0.5, 0.3525], ["H", 0.0, 0.8333, 0.3525], ["H", 1.0, 0.3333, 0.3525], ["Ga", 0.9967, 0.4953, 0.9982], ["Ga", 0.1622, 0.8306, 0.0001], ["Ga", 0.0039, 0.9992, 0.998], ["Ga", 0.1583, 0.3283, 0.9969], ["Ga", 0.3334, 0.6665, 0.0071], ["Ga", 0.3338, 0.1719, 0.9991], ["Ga", 0.5011, 0.5038, 0.0008], ["Ga", 0.6664, 0.832, 0.003], ["Ga", 0.4941, 0.9974, 0.9985], ["Ga", 0.666, 0.3331, 0.0066], ["Ga", 0.8282, 0.6695, 0.0008], ["Ga", 0.8305, 0.1571, 0.9952], ["N", 0.1631, 0.6621, 0.0141], ["N", 0.3309, 0.001, 0.0134], ["N", 0.1673, 0.1705, 0.0139], ["N", 0.3271, 0.4953, 0.0137], ["N", 0.4977, 0.835, 0.0156], ["N", 0.5011, 0.3362, 0.0149], ["N", 0.6635, 0.6655, 0.0165], ["N", 0.8362, 0.9999, 0.0138], ["N", 0.6665, 0.1641, 0.0124], ["N", 0.834, 0.5013, 0.0139], ["N", 0.9976, 0.8319, 0.0148], ["N", 0.9924, 0.3272, 0.0122], ["Ga", 0.1646, 0.6663, 0.0575], ["Ga", 0.333, 0.0005, 0.0563], ["Ga", 0.1662, 0.1671, 0.0563], ["Ga", 0.3316, 0.497, 0.0573], ["Ga", 0.5009, 0.8349, 0.0582], ["Ga", 0.4985, 0.3332, 0.0579], ["Ga", 0.6667, 0.6665, 0.0581], ["Ga", 0.8356, 0.0012, 0.0564], ["Ga", 0.6676, 0.1645, 0.0567], ["Ga", 0.8351, 0.502, 0.0574], ["Ga", 0.9996, 0.8343, 0.057], ["Ga", 0.9988, 0.3316, 0.0556], ["N", 0.0, 0.5, 0.0713], ["N", 0.1667, 0.8333, 0.0713], ["N", 0.0, 0.0, 0.0713], ["N", 0.1667, 0.3333, 0.0713], ["N", 0.3333, 0.6667, 0.0713], ["N", 0.3333, 0.1667, 0.0713], ["N", 0.5, 0.5, 0.0713], ["N", 0.6667, 0.8333, 0.0713], ["N", 0.5, 0.0, 0.0713], ["N", 0.6667, 0.3333, 0.0713], ["N", 0.8333, 0.6667, 0.0713], ["N", 0.8333, 0.1667, 0.0713], ["Ga", 0.0, 0.5, 0.1144], ["Ga", 0.1667, 0.8333, 0.1144], ["Ga", 0.0, 0.0, 0.1144], ["Ga", 0.1667, 0.3333, 0.1144], ["Ga", 0.3333, 0.6667, 0.1144], ["Ga", 0.3333, 0.1667, 0.1144], ["Ga", 0.5, 0.5, 0.1144], ["Ga", 0.6667, 0.8333, 0.1144], ["Ga", 0.5, 0.0, 0.1144], ["Ga", 0.6667, 0.3333, 0.1144], ["Ga", 0.8333, 0.6667, 0.1144], ["Ga", 0.8333, 0.1667, 0.1144], ["N", 0.1667, 0.6667, 0.1285], ["N", 0.3333, 1.0, 0.1285], ["N", 0.1667, 0.1667, 0.1285], ["N", 0.3333, 0.5, 0.1285], ["N", 0.5, 0.8333, 0.1285], ["N", 0.5, 0.3333, 0.1285], ["N", 0.6667, 0.6667, 0.1285], ["N", 0.8333, 1.0, 0.1285], ["N", 0.6667, 0.1667, 0.1285], ["N", 0.8333, 0.5, 0.1285], ["N", 0.0, 0.8333, 0.1285], ["N", 1.0, 0.3333, 0.1285], ["Ga", 0.1667, 0.6667, 0.1715], ["Ga", 0.3333, 1.0, 0.1715], ["Ga", 0.1667, 0.1667, 0.1715], ["Ga", 0.3333, 0.5, 0.1715], ["Ga", 0.5, 0.8333, 0.1715], ["Ga", 0.5, 0.3333, 0.1715], ["Ga", 0.6667, 0.6667, 0.1715], ["Ga", 0.8333, 1.0, 0.1715], ["Ga", 0.6667, 0.1667, 0.1715], ["Ga", 0.8333, 0.5, 0.1715], ["Ga", 0.0, 0.8333, 0.1715], ["Ga", 1.0, 0.3333, 0.1715], ["N", 0.0, 0.5, 0.1856], ["N", 0.1667, 0.8333, 0.1856], ["N", 0.0, 0.0, 0.1856], ["N", 0.1667, 0.3333, 0.1856], ["N", 0.3333, 0.6667, 0.1856], ["N", 0.3333, 0.1667, 0.1856], ["N", 0.5, 0.5, 0.1856], ["N", 0.6667, 0.8333, 0.1856], ["N", 0.5, 0.0, 0.1856], ["N", 0.6667, 0.3333, 0.1856], ["N", 0.8333, 0.6667, 0.1856], ["N", 0.8333, 0.1667, 0.1856], ["Ga", 0.0, 0.5, 0.2287], ["Ga", 0.1667, 0.8333, 0.2287], ["Ga", 0.0, 0.0, 0.2287], ["Ga", 0.1667, 0.3333, 0.2287], ["Ga", 0.3333, 0.6667, 0.2287], ["Ga", 0.3333, 0.1667, 0.2287], ["Ga", 0.5, 0.5, 0.2287], ["Ga", 0.6667, 0.8333, 0.2287], ["Ga", 0.5, 0.0, 0.2287], ["Ga", 0.6667, 0.3333, 0.2287], ["Ga", 0.8333, 0.6667, 0.2287], ["Ga", 0.8333, 0.1667, 0.2287], ["N", 0.1667, 0.6667, 0.2428], ["N", 0.3333, 1.0, 0.2428], ["N", 0.1667, 0.1667, 0.2428], ["N", 0.3333, 0.5, 0.2428], ["N", 0.5, 0.8333, 0.2428], ["N", 0.5, 0.3333, 0.2428], ["N", 0.6667, 0.6667, 0.2428], ["N", 0.8333, 1.0, 0.2428], ["N", 0.6667, 0.1667, 0.2428], ["N", 0.8333, 0.5, 0.2428], ["N", 0.0, 0.8333, 0.2428], ["N", 1.0, 0.3333, 0.2428], ["H", 0.3333, 1.0, 0.2653], ["H", 0.1667, 0.1667, 0.2653], ["H", 0.3333, 0.5, 0.2653], ["H", 0.5, 0.8333, 0.2653], ["H", 0.6667, 0.6667, 0.2653], ["H", 0.6667, 0.1667, 0.2653], ["H", 0.8333, 0.5, 0.2653], ["H", 0.0, 0.8333, 0.2653], ["H", 1.0, 0.3333, 0.2653], ["O", 0.0196, 0.83, 0.8497], ["Lu", 0.4296, 0.1098, 0.6895], ["Lu", 0.2438, 0.8135, 0.7484], ["O", 0.95, 0.023, 0.8748], ["O", 0.5384, 0.275, 0.8832], ["Lu", 0.0203, 0.3164, 0.8487], ["O", 0.9166, 0.9668, 0.7043], ["O", 0.2879, 0.3105, 0.7623], ["O", 0.9614, 0.4158, 0.7588], ["O", 0.1474, 0.8132, 0.9608], ["Lu", 0.9995, 0.8351, 0.6901], ["O", 0.0406, 0.6957, 0.7747], ["Lu", 0.6617, 0.6744, 0.8151], ["O", 0.5152, 0.5102, 0.7176], ["O", 0.4985, 0.9829, 0.959], ["O", 0.6355, 0.0995, 0.7025], ["O", 0.5385, 0.768, 0.9132], ["O", 0.3642, 0.7843, 0.7137], ["Lu", 0.6171, 0.4846, 0.8726], ["O", 0.6275, 0.1982, 0.7767], ["O", 0.1116, 0.0507, 0.8147], ["O", 0.7402, 0.5481, 0.8344], ["O", 0.614, 0.8231, 0.7242], ["O", 0.8481, 0.109, 0.8291], ["O", 0.8699, 0.841, 0.7915], ["Lu", 0.8112, 0.8782, 0.7425], ["O", 0.9175, 0.4122, 0.8234], ["Lu", 0.6859, 0.5334, 0.687], ["O", 0.379, 0.7858, 0.8615], ["Lu", 0.3418, 0.3844, 0.6852], ["Hf", 0.0766, 0.4424, 0.9228], ["Lu", 0.761, 0.2189, 0.7424], ["Hf", 0.2257, 0.1178, 0.7412], ["O", 0.7977, 0.0624, 0.7664], ["O", 0.3549, 0.2032, 0.6603], ["O", 0.8149, 0.1139, 0.9551], ["O", 0.6704, 0.3321, 0.6585], ["O", 0.0617, 0.8501, 0.9064], ["Hf", 0.4954, 0.0882, 0.8748], ["O", 0.5232, 0.5047, 0.6575], ["O", 0.2589, 0.4878, 0.9084], ["O", 0.8567, 0.6776, 0.6589], ["Lu", 0.7091, 0.371, 0.811], ["O", 0.7094, 0.7562, 0.8614], ["Hf", 0.0014, 0.14, 0.6802], ["Lu", 0.4042, 0.0916, 0.804], ["O", 0.7837, 0.6265, 0.9049], ["O", 0.498, 0.5176, 0.9614], ["O", 0.9742, 0.2821, 0.8969], ["O", 0.3393, 0.9656, 0.9018], ["Lu", 0.1903, 0.793, 0.8719], ["O", 0.4749, 0.5332, 0.8434], ["O", 0.034, 0.0022, 0.6554], ["Lu", 0.1024, 0.3229, 0.7446], ["Lu", 0.9785, 0.1, 0.9246], ["Lu", 0.3164, 0.3921, 0.8113], ["O", 0.1443, 0.334, 0.956], ["O", 0.8029, 0.8854, 0.9173], ["Lu", 0.1681, 0.0952, 0.8629], ["O", 0.4282, 0.9154, 0.7858], ["O", 0.0762, 0.2957, 0.7941], ["O", 0.2218, 0.9749, 0.7109], ["Hf", 0.5455, 0.8876, 0.6879], ["O", 0.1677, 0.211, 0.7086], ["O", 0.0766, 0.692, 0.7122], ["O", 0.3569, 0.2008, 0.9598], ["O", 0.2105, 0.5201, 0.8261], ["O", 0.8268, 0.7018, 0.72], ["O", 0.1612, 0.7349, 0.8217], ["O", 0.9363, 0.2557, 0.709], ["O", 0.5898, 0.1338, 0.8335], ["Lu", 0.9709, 0.6665, 0.9346], ["O", 0.639, 0.8135, 0.9641], ["Hf", 0.889, 0.8151, 0.8831], ["O", 0.4583, 0.9754, 0.6585], ["O", 0.8032, 0.6622, 0.9614], ["Hf", 0.8205, 0.3067, 0.6786], ["Hf", 0.969, 0.0879, 0.7965], ["O", 0.1578, 0.3208, 0.6573], ["Lu", 0.336, 0.3585, 0.9319], ["O", 0.4986, 0.5832, 0.7806], ["Hf", 0.6284, 0.954, 0.9349], ["Lu", 0.7247, 0.9559, 0.8627], ["Lu", 0.8945, 0.5699, 0.7421], ["Hf", 0.6496, 0.6744, 0.9341], ["O", 0.2207, 0.9764, 0.7735], ["O", 0.7694, 0.3966, 0.7123], ["O", 0.729, 0.4963, 0.7733], ["Lu", 0.4306, 0.6392, 0.7404], ["O", 0.6422, 0.045, 0.894], ["O", 0.3494, 0.68, 0.6592], ["O", 0.9878, 0.4959, 0.9579], ["O", 0.852, 0.1653, 0.6554], ["O", 0.9885, 0.4749, 0.66], ["Lu", 0.3717, 0.7413, 0.8154], ["Hf", 0.0549, 0.8442, 0.8058], ["Lu", 0.4153, 0.6255, 0.8799], ["O", 0.6016, 0.8437, 0.8211], ["O", 0.1963, 0.1607, 0.9092], ["Lu", 0.5196, 0.4038, 0.7581], ["O", 0.658, 0.8601, 0.6584], ["O", 0.2586, 0.6335, 0.7697], ["Lu", 0.6485, 0.0337, 0.7997], ["O", 0.434, 0.2232, 0.7284], ["O", 0.1932, 0.2827, 0.8488], ["O", 0.0429, 0.014, 0.9593], ["O", 0.0752, 0.6001, 0.901], ["O", 0.2481, 0.487, 0.7145], ["Hf", 0.0749, 0.5372, 0.7968], ["O", 0.0314, 0.0758, 0.7554], ["Lu", 0.1834, 0.6036, 0.689], ["O", 0.5084, 0.5193, 0.9062], ["O", 0.4692, 0.3083, 0.8042], ["O", 0.3153, 0.0238, 0.847], ["Lu", 0.2297, 0.0066, 0.9355]]}, "definitions": "The barrier for holes is the channel's valence edge less the insulator's, and that for electrons is the insulator's conduction edge less the channel's. By our own rule, the glass's valence edge passes over one filled level for every 20 anions, which in oxides usually puts it 0.2 to 0.7 eV under the highest, and with nitrogen can put it further. Its conduction edge passes over up to as many empty levels that are spread over fewer than ten atoms.", "run_times": ["r²SCAN and HSE06 on the channel's crystal (4 atoms): 11 s on 16 vCPUs (Intel Xeon).", "melt, quench and vibrations of the glass with PET-MAD, 6 runs (98 atoms): 1,496 to 2,487 s each on 4 vCPUs (AMD EPYC, Intel Xeon).", "r²SCAN relaxation of the glass in the DFT code, 6 runs (98 atoms): 164 to 827 s each on 16 vCPUs (AMD EPYC, Intel Xeon).", "levels of the glass in the DFT code, once with HSE06 and twice with dielectric-dependent PBE0, 6 runs (98 atoms): 479 to 1,295 s each on 16 vCPUs (AMD EPYC, Intel Xeon).", "melt and quench of the insulator on the channel with PET-MAD, 10 runs (283 atoms): 950 to 2,119 s each on 16 vCPUs (AMD EPYC, Intel Xeon).", "r²SCAN relaxation of the stack in the DFT code, 10 runs (373 atoms): 383 to 967 s each on 16 vCPUs (AMD EPYC, Intel Xeon)."]}